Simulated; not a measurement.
{"formula": "LaCuOTe", "space_group": "P4/nmm", "property": "relaxed structure and ground state", "method": {"name": "PBEsol", "program": "dft", "in_general": "The crystal is relaxed with density functional theory in a plane-wave PAW code, using PBEsol, a GGA functional, with spin. DFT starts from a learned potential's guess (PET-MAD or PET-OMat) where that lies near the starting structure, and from the starting structure too where the guess goes far. A few collinear magnetic orders are tried wherever a moment survives, and the relaxation keeps the starting symmetry unless such an order lowers it. All this is at 0 K, for perfectly ordered crystals, without zero-point energy, spin–orbit coupling, a Hubbard U or long-range dispersion forces.", "caveats": ["Spin–orbit coupling, which is left out, may narrow this gap. In our tests on 257 tellurides, pooled over methods from PBE and r²SCAN to hybrids and G₀W₀, it took 0.2 eV off the gap in the median, and up to 0.6."]}, "structure": {"origin_choice": 2, "cell": {"a": 4.134, "c": 9.175}, "sites": [["La", "2c", 0.25, 0.25, 0.3714], ["Cu", "2a", 0.75, 0.25, 0], ["O", "2b", 0.75, 0.25, 0.5], ["Te", "2c", 0.25, 0.25, 0.8246]], "relaxed_in": "PBEsol", "starting_structure": "a calculated one from the Materials Project", "before_relaxation": {"space_group": "P4/nmm", "origin_choice": 2, "cell": {"a": 4.183, "c": 9.385}, "sites": [["La", "2c", 0.25, 0.25, 0.3737], ["Cu", "2a", 0.75, 0.25, 0], ["O", "2b", 0.75, 0.25, 0.5], ["Te", "2c", 0.25, 0.25, 0.8244]]}}, "values": {"volume_Å3_per_atom": 19.6, "density_g_per_cm3": 7.33, "formation_energy_eV_per_atom": -1.909, "band_gap_eV": 1.06, "least_direct_gap_eV": 1.06, "magnetic_order": "none"}, "notes_on_the_results": {"notes": ["Relaxed LaCuOTe: space group P4/nmm, 8 atoms in the primitive cell, 19.60 Å³ per atom, 7.33 g/cm³", "Neighbours: La has 4 O at 2.38 Å and 4 Te at 3.43 Å [LaO₄Te₄ square antiprism; 1 more Te at 4.16 Å]. Cu has 4 Te at 2.62 Å and 4 Cu at 2.92 Å [CuTe₄ tetrahedron, angles 104 to 112°]. O has 4 La at 2.38 Å. Te has 4 Cu at 2.62 Å and 4 La at 3.43 Å. The shortest La–La distance is 3.76 Å and La–Cu 3.99 Å.", "Formation energy: −1.909 eV per atom, from double hcp La (space group P6_3/mmc), fcc Cu (space group Fm-3m), O₂ molecules and trigonal Te (space group P3_121).", "Magnetism: no moments survive from a start with parallel spins.", "Band gap (PBEsol): 1.06 eV, direct, at Γ. Spin–orbit coupling, which is left out, may narrow this gap. In our tests on 257 tellurides, pooled over methods from PBE and r²SCAN to hybrids and G₀W₀, it took 0.2 eV off the gap in the median, and up to 0.6."]}, "run_times": {"this_calculation": ["PBEsol single point, 2 runs (8 atoms): 6 s (256 k-points) and 7 s (64 k-points, spin-polarised) on 4 vCPUs (AMD EPYC).", "PBEsol relaxation (8 atoms, 64 k-points, 6 steps): 7 s on 4 vCPUs (AMD EPYC).", "PBEsol single point with band energies, 2 runs (8 atoms, 64 k-points): 4 s (bands at 3 k-points) and 6 s (bands at 55 k-points) on 4 vCPUs (AMD EPYC).", "Together these used 2.0 vCPU-minutes."]}}